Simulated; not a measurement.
{"formula": "BaGdFe2O5", "space_group": "Pmma", "property": "magnetic ground state among collinear orders", "method": {"name": "r²SCAN+U (U = 2.5 eV on Fe)", "program": "dft", "known_error": "On oxides and halides with a U in our tests, it told rightly whether a magnet has a net moment or is an antiferromagnet in 158 of 184, missed measured ordered moments by 0.3 μB on average, and gave an order to 10 of 11 that really have none. Its competing phases and elements may have used one too. Put on one zero, their energies agreed within 0.13 meV per atom in nine of ten, but about one magnetic run in fifty ended in another state."}, "notes": ["The moments are spins alone, and a site's is that within a sphere whose radius is about 0.4 of its atom's shortest bond.", "A label such as Fe1 counts that element's sites, in the structure's order.", "In our tests on oxides, the gap in r²SCAN with a U missed measured ones by 0.5 eV on average, and was about as often too wide as too narrow."], "caution": "Some of these results are doubtful; see the notes after them.", "values": {"magnetic_order": "antiferromagnetic", "kind_of_order_is_decided_in_this_method": true, "net_moment_μB_per_formula_unit": 0.0, "site_moments_μB": {"Gd": [6.89, -6.89], "Fe1": [3.73, -3.73], "Fe2": [3.23, -3.23], "O3": [0.14, -0.14], "O4": [0.08, -0.08]}, "list_of_orders": [{"order": "the ground state's order (spins opposed in all of the Fe1–Fe2 pairs at 3.68 Å, all of the Fe1–Fe1 pairs at 3.89 Å, all of the Fe2–Fe2 pairs at 3.89 Å, all of the Fe1–Fe2 pairs at 3.96 Å, all at 4.05 Å and none of the Gd–Gd pairs at 4.05 Å)", "energy_meV_per_magnetic_atom": -111}, {"order": "spins opposed in all of the Fe1–Fe2 pairs at 3.68 Å, all of the Fe1–Fe1 pairs at 3.89 Å, all of the Fe2–Fe2 pairs at 3.89 Å, all of the Fe1–Fe2 pairs at 3.96 Å, all at 4.05 Å and all of the Gd–Gd pairs at 4.05 Å", "energy_meV_per_magnetic_atom": -111}, {"order": "spins opposed in none of the Fe1–Fe2 pairs at 3.68 Å, all of the Fe1–Fe1 pairs at 3.89 Å, all of the Fe2–Fe2 pairs at 3.89 Å, all of the Fe1–Fe2 pairs at 3.96 Å, all at 4.05 Å and none of the Gd–Gd pairs at 4.05 Å", "energy_meV_per_magnetic_atom": -106}, {"order": "Fe opposed to Gd", "energy_meV_per_magnetic_atom": -8.5}, {"order": "parallel spins", "energy_meV_per_magnetic_atom": 0}]}, "structure": {"cell": {"a": 8.117, "b": 3.861, "c": 7.597}, "sites": [["Ba", "2a", 0, 0, 0], ["Gd", "2c", 0, 0, 0.5], ["Fe", "2f", 0.25, 0.5, 0.2529], ["Fe", "2f", 0.25, 0.5, 0.7326], ["O", "2e", 0.25, 0, 0.3114], ["O", "2e", 0.25, 0, 0.6811], ["O", "2f", 0.25, 0.5, 0.0046], ["O", "4j", 0.0131, 0.5, 0.3087]], "relaxed_in": "r²SCAN+U (U = 2.5 eV on Fe)", "starting_structure": "a measured one from the Crystallography Open Database"}, "ground_state": {"method": "r²SCAN+U", "program": "dft", "energy_above_hull_meV_per_atom": 12}, "notes_on_the_results": {"notes": ["By their coarse meshes of k-points, the list's energies can be several meV off.", "The lowest calculated mixture of competing phases rests on the fitted energy of Fe, with which that metal's compounds are usually off by 0.1 eV for each of its atoms, and seldom by over 0.3. Alloys and other metal-rich compounds of Fe are left out in r²SCAN+U, and one of them might lower the mixture.", "Fe spins are opposed in all of the Fe1–Fe2 pairs at 3.64 Å and in all of the Fe1–Fe1 pairs at 3.86 Å. Gd spins are opposed in all of the Gd–Gd pairs at 3.86 Å and in none at 4.06 Å. The pairs of Fe spins that O bridges at over 140° are Fe–O–Fe at 3.86 to 4.06 Å (154 to 180°), all opposed.", "This is the lowest state found from 42 collinear starts. The list's distances and energies, per Gd or Fe atom, are from rougher runs with fewer k-points, on the structure relaxed from parallel spins. With the two compared states relaxed and with the full k-points, this state lies 115 meV per Gd or Fe atom below parallel spins. The list leaves out further states, from −106 up.", "The electrons with a U may settle in several states, and this is the lowest that a search found in this cell."]}}